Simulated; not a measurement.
{"formula": "Sc2S", "space_group": "Pnma", "property": "orbital make-up of the electronic states", "method": {"name": "r²SCAN, with Löwdin's projections of the states", "program": "our DFT code", "known_error": "In our tests on 61 crystals, our DFT code and VASP agreed within 0.05 eV on a centre and 1 point on a share nine times in ten, but another choice of orbitals often changes a share by 10 to 60% of itself, and typically moves a centre by 0.1 eV, or by 0.3 for an early metal's d and 0.7 for a metal's p."}, "notes": ["Our DFT code projects the states on free atoms' orbitals, made orthogonal by Löwdin's method, and our own script averages over energy, so counts and shares are approximate.", "A shell's centre is the mean energy of the middle 80% of its filled states, over all its element's atoms, and its marks are the means around their 10% and 90% points. Its count includes its share of the bonds, so a formally empty shell has one too.", "Energies are from the Fermi level, and states are counted down to −17 eV. A shell may have gaps between its marks, so its centre is a mean and needn't be a level. Weight in a distant band can pull a mark far out, and the centre too.", "Densities of states are of both spins, and are converged to about 5%, except beside narrow peaks and in dips. Those at the Fermi level are averaged over about 0.1 eV, so beside a steep edge they take in its tail.", "The rest of the states lies in shells that aren't named, such as most elements' outer s, or in no orbital, as between the atoms. Most metals' empty p shells aren't projected on, so their neighbours' counts and shares take in part of that weight.", "The d shell of Sc is wide enough to take in part of the neighbours' states, so its weight in the filled states and at the Fermi level can be too high."], "caution": "The crystal's structure or ground state is in some doubt; see the notes after the results.", "values": {"filled_shells": {"Sc 3d": {"electrons_per_atom": 2.0, "centre_eV": -1.72, "lower_mark_eV": -6.9, "upper_mark_eV": -0.2}, "S 3p": {"electrons_per_atom": 4.7, "centre_eV": -5.44, "lower_mark_eV": -6.6, "upper_mark_eV": -4.3}}, "states_at_the_fermi_level_per_eV_per_atom": 0.66, "mean_states_per_eV_per_atom_in_ranges_from_the_fermi_level": {"−1.5 to 0 eV": 0.76, "−0.3 to 0 eV": 0.77, "0 to 0.3 eV": 0.74, "0 to 1.5 eV": 0.77}, "shares_at_the_fermi_level_percent": {"Sc 3d": 88, "S 3p": 2, "the rest": 10}, "states_at_the_fermi_level_per_eV_per_atom_of_its_element": {"Sc 3d": 0.86, "S 3p": 0.04}}, "structure": {"cell": {"a": 19.211, "b": 3.548, "c": 9.919}, "sites": [["Sc", "4c", 0.0169, 0.25, 0.1176], ["Sc", "4c", 0.1124, 0.25, 0.8417], ["Sc", "4c", 0.159, 0.25, 0.5449], ["Sc", "4c", 0.2579, 0.25, 0.2827], ["Sc", "4c", 0.349, 0.25, 0.5922], ["Sc", "4c", 0.4661, 0.25, 0.8838], ["S", "4c", 0.123, 0.25, 0.2906], ["S", "4c", 0.2404, 0.25, 0.9917], ["S", "4c", 0.4339, 0.25, 0.1429]], "relaxed_in": "r²SCAN", "starting_structure": "a guess, made by putting other elements into another crystal's structure, and relaxing or resizing it with learned potentials"}, "ground_state": {"method": "r²SCAN", "program": "our DFT code", "energy_above_hull_meV_per_atom": 81, "magnetic_order": "ferromagnetic", "kind_of_order_is_decided_in_this_method": false}, "notes_on_the_results": {"notes": ["Within 1.5 eV of the Fermi level the density of states, per eV and atom and averaged over about 0.1 eV, is highest (1.08) at −0.85 eV. Within 1.5 eV of the Fermi level it is lowest (0.34) at the lower end of that range.", "The remaining notes are on the crystal's structure and ground state.", "Another structure of this formula, one from OQMD in space group P4/nmm, lies 61 meV per atom below the crystal.", "The magnetic order is undecided, since the lowest states are too close to rank with confidence. DFT often gives a metal weak moments that the real one lacks, so this one's may not be real."]}, "run_times": {"this_property": ["Our DFT code, r²SCAN single point with density of states (36 atoms, 120 k-points, 532-point k-mesh for the density of states, spin-polarised): 7.9 min on 16 vCPUs (Intel Xeon)."]}}